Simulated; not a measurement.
{"formula": "CdCl2", "space_group": "R-3m", "property": "a first look at the phonon spectrum and its stability", "method": {"name": "harmonic phonons in a learned potential, starting from the crystal as relaxed in r²SCAN+rVV10", "program": "the learned potential PET-OMAD", "settings": {"potential": "PET-OMAD"}, "run_in": "PET-OMAD", "by_quantity": ["standard entropy: PET-OMAD, harmonic, on a structure that the potential relaxed and DFT didn't, at 298 K", "heat capacity: PET-OMAD, harmonic, at constant volume, on a structure that the potential relaxed and DFT didn't, at 298 K", "highest phonon at Γ without LO–TO splitting: PET-OMAD, harmonic, on a structure that the potential relaxed and DFT didn't"], "in_general": "The potential, and not DFT, relaxes the crystal. Force constants come from moving each atom in a supercell. A potential has no electric fields or spins, so the LO–TO splitting is missing. In PET-MAD, 14 of 217 non-magnetic crystals known at room temperature have imaginary modes, and nine in ten of the stable ones' entropies lie within 8% of measured ones (CRC Handbook; Robie and Hemingway, 1995). The potential gives the forces, and no DFT is run. Our own scripts relax the crystal, and find the force constants and frequencies at the calculated wavevectors. phonopy interpolates, and the scripts sum over its modes.", "caveats": ["The potential has no electric fields, so a polar insulator's LO–TO splitting is missing, and the top of its spectrum may be too low. PET-OMAD learned no dispersion forces, so the low modes that move whole layers, chains or molecules are unsure."]}, "notes": ["Dispersion: every mode's frequency in cm⁻¹ along three lines from Γ, in the reciprocal axes of the conventional cell, up to the wave that doubles the primitive cell. A point with * is interpolated."], "caution": "Some of these results are doubtful; see the notes after them.", "structure": {"cell": {"a": 3.833, "c": 17.451}, "sites": [["Cd", "3a", 0, 0, 0], ["Cl", "6c", 0, 0, 0.2511]], "relaxed_in": "r²SCAN+rVV10", "starting_structure": "a measured one from the Crystallography Open Database"}, "values": {"has_no_imaginary_phonon_by_a_learned_potential": true, "lowest_optical_phonon_at_Γ_(negative_if_imaginary)_by_a_learned_potential_in_cm⁻¹": 123, "highest_phonon_at_Γ_without_the_LO_shift_by_a_learned_potential_in_cm⁻¹": 215, "lowest_phonon_among_the_waves_that_double_the_cell_(negative_if_imaginary)_by_a_learned_potential_in_cm⁻¹": 8, "most_imaginary_phonon_(negative_or_0_if_there_is_none)_by_a_learned_potential_in_cm⁻¹": 0, "top_of_the_phonon_spectrum_by_a_learned_potential_in_cm⁻¹": 233, "mean_phonon_frequency_by_a_learned_potential_in_cm⁻¹": 140, "ratio_of_the_lowest_phonon_gap's_upper_edge_to_its_lower_(1_if_there_is_no_gap)_by_a_learned_potential": 1.06, "zero-point_energy_by_a_learned_potential_in_meV_per_atom": 26.0, "vibrational_entropy_at_298_K_by_a_learned_potential_in_J/(K·mol_of_atoms)": 39.8, "harmonic_heat_capacity_at_298_K_by_a_learned_potential_in_J/(K·mol_of_atoms)": 23.8}, "notes_on_the_results": {"notes": ["Harmonic phonons in the learned potential PET-OMAD, which learned PBEsol, from moving each atom in a supercell at least 15 Å across. The potential itself relaxed the crystal, to 25.94 Å³ per atom (with c 6% longer than in r²SCAN+rVV10), and every value here is for that structure, which DFT didn't relax. The potential has no electric fields, so a polar insulator's LO–TO splitting is missing, and the top of its spectrum may be too low. PET-OMAD learned no dispersion forces, so the low modes that move whole layers, chains or molecules are unsure.", "Structure as PET-OMAD, and not DFT, relaxed it: {\"group\": \"R-3m\", \"cell\": {\"a\": 3.826, \"c\": 18.416}, \"sites\": [[\"Cd\", \"3a\", 0, 0, 0], [\"Cl\", \"6c\", 0, 0, 0.2559]]} Neighbours: Cd has 6 Cl at 2.63 Å [CdCl₆ octahedron, angles 87 to 93°]. Cl has 3 Cd at 2.63 Å. The shortest Cd–Cd distance is 3.83 Å.", "Stability: no mode is imaginary at the wavevectors that were calculated, and the interpolation finds none between them, though it can miss a weak instability to a uniform strain. But the mode of 8 cm⁻¹ at q = (0, 0, 3/2) is within the calculation's noise of zero, and so might be imaginary. Here q is in the reciprocal axes of the conventional cell.", "At Γ the optical modes are at 123 (×2), 150 (×2), 205 and 215 cm⁻¹. The whole spectrum's top is 233 cm⁻¹.", "On the zone's boundary, where a wave doubles the cell, the lowest mode at each point is 8 cm⁻¹ at q = (0, 0, 3/2), 42 cm⁻¹ at q = (0, 1/2, 1) and 43 cm⁻¹ at q = (1/2, 0, 1/2). The softest has 61% of its kinetic energy on Cd and 39% on Cl, and moves the atoms mostly perpendicular to c.", "Branches, with each element's share of their kinetic energy: 3 from 0 to 106 cm⁻¹ (73% Cd, 27% Cl); 6 from 113 to 233 cm⁻¹ (87% Cl, 13% Cd). The gap between them is 7 cm⁻¹ wide, and the frequency of its upper edge is 1.06 times that of its lower edge.", "The mean frequency is 140 cm⁻¹. By element it is 93 for Cd and 163 for Cl. At 298 K the root-mean-square displacement along one axis, averaged over all directions, is 0.213 Å for Cd and 0.206 Å for Cl. No displacement here counts as a value, and each may be far off, since they rest on a mode that is too near zero beside the calculation's noise.", "The zero-point energy is 26.0 meV per atom, and the vibrational free energy, with it, is −42 meV per atom at 298 K, −196 at 600 K and −460 at 1000 K. At 298 K the entropy is 39.8 and the heat capacity at constant volume 23.8 J/(K·mol of atoms), which is 96% of 3R. These leave out anharmonicity, thermal expansion and any part of the electrons or spins.", "Along (ζ, 0, 0), ζ = 0: 0 (×3), 123 (×2), 150 (×2), 205, 215; ζ = 3/8*: 39, 57, 99, 115, 166, 181, 186, 219, 229; ζ = 3/4: 26, 45, 76, 116, 165, 171, 193, 212, 215; ζ = 9/8*: 10, 21, 44, 119, 136, 156, 179, 212, 219; ζ = 3/2: 42, 60, 106, 113, 157, 185, 190, 220, 227.", "Along (ζ, ζ, 0), ζ = 0: as above; ζ = 1/6*: 31, 57, 84, 140, 141, 173, 198, 215, 220; ζ = 1/4: 40, 79, 94, 140, 151, 175, 210, 213, 218; ζ = 1/3*: 43, 88, 88, 147, 148, 177, 209, 215, 216; ζ = 1/2: 42, 60, 106, 113, 157, 185, 190, 220, 227.", "Along (0, 0, ζ), ζ = 0: as above; ζ = 3/8*: 3 (×2), 5, 123 (×2), 150 (×2), 208, 217; ζ = 3/4*: 5 (×2), 10, 123 (×2), 150 (×2), 211, 221; ζ = 9/8*: 7 (×2), 13, 123 (×2), 150 (×2), 214, 226; ζ = 3/2: 8 (×2), 14, 123 (×2), 150 (×2), 214, 228."]}, "run_times": {"this_calculation": ["The learned potential PET-OMAD, relaxation, and finite-displacement phonons in a supercell (96 atoms, 18 displacements): 14 s on 4 vCPUs (Intel Xeon).", "phonopy, phonon spectrum and thermal properties from given force constants (3 atoms): 1 s on 4 vCPUs (Intel Xeon).", "phonopy, phonon dispersion from given force constants (3 atoms): 1 s on 4 vCPUs (Intel Xeon).", "Together these used 64 vCPU-seconds."]}}